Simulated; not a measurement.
{"formula": "EuPd2Al3", "space_group": "P6/mmm", "property": "electric field gradients and quadrupole couplings", "method": {"name": "r²SCAN", "program": "our DFT code", "known_error": "In our tests on 74 crystals, none a known magnet or with a U, 83 quadrupole couplings lay typically 10% from the measured ones, but small ones can be far off, and in four salts with nearly degenerate d orbitals Fe's Mössbauer splittings were mostly 1.6 to 3 times too large."}, "notes": ["The gradients are for atoms at rest. Vzz is the tensor's principal value of largest size. A coupling is the size of eQVzz/h, for the isotope's tabulated quadrupole moment Q (Stone, IAEA, INDC(NDS)-0833, 2021). A site's number counts its element's sites in the structure's order.", "Spin–orbit coupling is left out, which can move the gradients at and beside Eu. In our tests it moved some heavy elements' by next to nothing, and Bi's in Bi₂Se₃ by over half.", "The gradient at Pd is what is left of large parts that cancel. In our repeats of gradients over 0.3 × 10²¹ V/m² that passed our other checks, our DFT code's and VASP's sizes differed by over a quarter at 3 of 36 sites of Pd and 12 of 55 of Pt.", "We haven't compared a gradient at Eu with measurement, so the known error doesn't cover it.", "The gradients are those of the magnetic state, whose order, uneven filling of the orbitals or slight distortion can give a site a gradient or an asymmetry that the structure's symmetry forbids. Where it makes a site's atoms differ, the largest is given. An NQR line leaves out the hyperfine field of that order, which would split it.", "The remaining notes are on the crystal's structure and ground state.", "r²SCAN puts Eu's filled 4f levels too high, which narrows the gap of a compound of divalent Eu or closes it, and its volume can be 5% too small.", "r²SCAN can choose the wrong magnetic order in a metal."], "caution": "Some of these results are doubtful; see the notes after them.", "values": {"sites": {"Eu1": {"Vzz_1e21_V_per_m2": 19.7, "asymmetry": 0.0, "isotope": "151Eu", "quadrupole_coupling_size_MHz": 430, "highest_NQR_line_MHz": 129}, "Eu2": {"Vzz_1e21_V_per_m2": -4.57, "asymmetry": 0.0, "isotope": "151Eu", "quadrupole_coupling_size_MHz": 99.8, "highest_NQR_line_MHz": 29.9}, "Pd": {"Vzz_1e21_V_per_m2": 5.93, "asymmetry": 0.7, "isotope": "105Pd", "quadrupole_coupling_size_MHz": 94.6, "highest_NQR_line_MHz": 26.3}, "Al1": {"Vzz_1e21_V_per_m2": 1.65, "asymmetry": 0.07, "Vzz_axis": "along c", "isotope": "27Al", "quadrupole_coupling_size_MHz": 5.86, "highest_NQR_line_MHz": 1.76}, "Al2": {"Vzz_1e21_V_per_m2": 2.47, "asymmetry": 0.67, "Vzz_axis": "at right angles to c", "isotope": "27Al", "quadrupole_coupling_size_MHz": 8.76, "highest_NQR_line_MHz": 2.45}}}, "structure": {"cell": {"a": 9.443, "c": 4.262}, "sites": [["Eu", "1a", 0, 0, 0], ["Eu", "2d", "1/3", "2/3", 0.5], ["Pd", "6l", 0.1844, 0.3688, 0], ["Al", "3f", 0.5, 0, 0], ["Al", "6k", 0.3029, 0, 0.5]], "relaxed_in": "r²SCAN", "starting_structure": "a measured one from the Crystallography Open Database"}, "ground_state": {"method": "r²SCAN", "program": "our DFT code", "energy_above_hull_meV_per_atom": 0, "magnetic_order": "ferromagnetic", "kind_of_order_is_decided_in_this_method": false}, "notes_on_the_results": {"notes": ["By Löwdin's projections, Al1's p orbital along the axis of Vzz holds 0.69 electrons, and the two across it 0.80 each on average; Al2's p orbital along the axis of Vzz holds 0.68 electrons, and the two across it 0.78 each on average. These counts move charge from anions to cations, so they compare only between sites with like neighbours, and to about 0.03 electron. In our tests an imbalance of under 0.2 electron followed the gradient poorly.", "At Eu1, Eu2 and Pd, a coarser mesh of k-points may change the gradient by up to a quarter, or by 0.04 × 10²¹ V/m² where it is small.", "The remaining notes are on the crystal's structure and ground state.", "The magnetic order is undecided, since the lowest states are too close to rank with confidence."]}, "run_times": {"this_property": ["Our DFT code, r²SCAN single point with electric field gradients, 2 runs (18 atoms, spin-polarised): 74 s (735 k-points) and 2.4 min (324 k-points) on 16 vCPUs (AMD EPYC).", "Our DFT code, r²SCAN single point (18 atoms, 324 k-points, spin-polarised): 94 s on 16 vCPUs (AMD EPYC).", "Together these used 83 vCPU-minutes."]}}